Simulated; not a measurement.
{"material": "amorphous Hf₀.₈Ga₀.₂O₁.₉ on InAlAs₂", "family": "amorphous insulators on silicon, germanium and other cubic channels", "design": {"channel": "InAlAs2", "host": "Hf", "guest": "Ga", "share": 0.2, "nitrogen": 0}, "what": "one periodic stack of amorphous Hf₀.₈Ga₀.₂O₁.₉ and InAlAs₂(001), with two interfaces", "formula": "Al24Ga10Hf40In24As40O107", "method": "A stack is periodic, with two abrupt interfaces on InAlAs₂(001), and has no native oxide, interlayer, hydrogen or fixed charge. Both of the channel's faces end in Al and In. The insulator has just enough extra anions to take the electrons of the faces' cut bonds. The channel is an unstrained, ordered cell of eight atoms, and not a random alloy. The insulator was melted and quenched between the faces by the learned potential PET-MAD, with every mass set to 25 u, under restraints that keep the channel whole, its back bonds free of anions, the anions apart and the film unpolarised. Then r²SCAN relaxed it for up to about eight steps at one k-point, with the channel's inner planes held, and lined up the two sides by the potentials at their atoms. The insulator's edges are medians over 6 cells of the glass alone, which PET-MAD quenched and r²SCAN relaxed. They are from PBE0 with 1/ε∞ of exact exchange, in one snapshot of PET-MAD's zero-point and 300 K vibrations. The channel's edges are HSE06's at r²SCAN's lattice, with the valence edge raised as spin–orbit coupling raises r²SCAN's. The code is our DFT code, but for the channel's lattice and spin–orbit shift and the glass's ε∞, which are VASP's.", "check_against_measurements": {"summary": "This method failed its check, against internal photoemission from one group on 12 channels and photoemission from seven groups on silicon. Between channels, a change in the insulator's conduction edge over the channel's valence edge was 0.68 eV off (root mean square), where 0.5 was allowed and predicting no change gives 0.70. A change of insulator was 0.69 eV off for electrons, against 0.64, and 0.87 for holes, against 0.92. Without silica, both were about twice as far off as predicting no change. Against internal photoemission, the conduction edges of insulators other than silica lay 0.5 eV too low on silicon, on average, and 0.5 eV too high on germanium. Barriers for holes were 0.7 eV too high on average, and Al₂O₃'s and HfO₂'s on silicon 0.9 to 2.3 eV too high. Nine of the alloy channels weren't compared, SiGe among them. The channel's gap, which the barrier for electrons subtracts, is unchecked, as are the density, the permittivity and the bonds.", "properties": {}}, "caveats": ["The potential feels no long-range field, and it sets where the ions near the interface end up, and so the interface's dipole. Melting eight pairs again in r²SCAN moved their mean barriers by up to 0.7 eV, and the standard errors leave that out.", "A stack has a gap if r²SCAN gives it over 0.3 eV at its one k-point. The others are averaged in, and the mean is unsound if they are the majority.", "By our own rule, a cell is partly crystallised if its cations' strongest Bragg peak is over half a perfect crystal's. Glassy ones have 0.15 to 0.4 of it, and some lie between.", "The hybrid's gaps of these glasses can miss those of real films by about 2 eV either way. Silica's is 9.9 eV against a measured 8.9 (Afanas'ev and Stesmans, 2000)."], "this_stack": {"electron_barrier_ev": 0.869, "hole_barrier_ev": 3.486, "r2scan_gap_at_one_k_point_ev": 1.576}, "mean_of_all_stacks": {"electron_barrier_ev": 1.447, "hole_barrier_ev": 2.91, "percent_with_a_gap": 100.0}, "partly_crystallised": false, "strongest_bragg_peak_of_the_cations": 0.213, "mean_atom_of_the_channel_faces": {"bonds_to_insulator_anions": 2.312, "bonds_to_insulator_cations": 0.312, "bonds_along_the_face": 0.0, "share_with_under_four_bonds": 0.0}, "largest_force_left_ev_angstrom": 0.148, "quench_ps": 13.8, "structure_from_learned_potential": {"lattice_angstrom": [[11.771, 0.0, 0.0], [0.0, 11.771, 0.0], [0.0, 0.0, 31.459]], "sites_fractional": [["Al", 0.0086, 0.9979, 0.4468], ["In", 0.2137, 0.2197, 0.4691], ["Al", 0.0131, 0.5338, 0.4885], ["In", 0.3116, 0.7596, 0.4579], ["Al", 0.4704, 0.0222, 0.4815], ["In", 0.7255, 0.2059, 0.4609], ["Al", 0.5305, 0.492, 0.485], ["In", 0.796, 0.7956, 0.4669], ["As", 0.1039, 0.3813, 0.4277], ["As", 0.3818, 0.1332, 0.4239], ["As", 0.1341, 0.8578, 0.4149], ["As", 0.4085, 0.6015, 0.4181], ["As", 0.6131, 0.372, 0.4245], ["As", 0.8816, 0.1253, 0.4111], ["As", 0.612, 0.8789, 0.4269], ["As", 0.9016, 0.6306, 0.4257], ["Al", 0.0058, 0.2607, 0.3741], ["In", 0.2562, 0.0041, 0.3734], ["Al", 0.0025, 0.747, 0.3729], ["In", 0.2467, 0.496, 0.377], ["Al", 0.499, 0.2543, 0.3752], ["In", 0.7374, 0.9872, 0.3726], ["Al", 0.5087, 0.7486, 0.3761], ["In", 0.7552, 0.5047, 0.3785], ["As", 0.1142, 0.125, 0.3274], ["As", 0.3858, 0.375, 0.3274], ["As", 0.1142, 0.625, 0.3274], ["As", 0.3858, 0.875, 0.3274], ["As", 0.6142, 0.125, 0.3274], ["As", 0.8858, 0.375, 0.3274], ["As", 0.6142, 0.625, 0.3274], ["As", 0.8858, 0.875, 0.3274], ["Al", 0.0, 0.0, 0.2806], ["In", 0.25, 0.25, 0.2806], ["Al", 0.0, 0.5, 0.2806], ["In", 0.25, 0.75, 0.2806], ["Al", 0.5, 0.0, 0.2806], ["In", 0.75, 0.25, 0.2806], ["Al", 0.5, 0.5, 0.2806], ["In", 0.75, 0.75, 0.2806], ["As", 0.1142, 0.375, 0.2339], ["As", 0.3858, 0.125, 0.2339], ["As", 0.1142, 0.875, 0.2339], ["As", 0.3858, 0.625, 0.2339], ["As", 0.6142, 0.375, 0.2339], ["As", 0.8858, 0.125, 0.2339], ["As", 0.6142, 0.875, 0.2339], ["As", 0.8858, 0.625, 0.2339], ["Al", 0.0, 0.25, 0.1871], ["In", 0.25, 0.0, 0.1871], ["Al", 0.0, 0.75, 0.1871], ["In", 0.25, 0.5, 0.1871], ["Al", 0.5, 0.25, 0.1871], ["In", 0.75, 0.0, 0.1871], ["Al", 0.5, 0.75, 0.1871], ["In", 0.75, 0.5, 0.1871], ["As", 0.1142, 0.125, 0.1403], ["As", 0.3858, 0.375, 0.1403], ["As", 0.1142, 0.625, 0.1403], ["As", 0.3858, 0.875, 0.1403], ["As", 0.6142, 0.125, 0.1403], ["As", 0.8858, 0.375, 0.1403], ["As", 0.6142, 0.625, 0.1403], ["As", 0.8858, 0.875, 0.1403], ["Al", 0.0089, 0.9945, 0.0922], ["In", 0.2501, 0.2525, 0.0909], ["Al", 0.0033, 0.4971, 0.093], ["In", 0.2543, 0.749, 0.0908], ["Al", 0.4955, 0.0008, 0.0929], ["In", 0.7533, 0.2503, 0.0957], ["Al", 0.4896, 0.5064, 0.0928], ["In", 0.7571, 0.7432, 0.0937], ["As", 0.1215, 0.3847, 0.0419], ["As", 0.3879, 0.129, 0.0417], ["As", 0.1153, 0.8668, 0.0429], ["As", 0.3915, 0.631, 0.0401], ["As", 0.61, 0.372, 0.0521], ["As", 0.8998, 0.1371, 0.0482], ["As", 0.6077, 0.8645, 0.0516], ["As", 0.9001, 0.6257, 0.0468], ["Al", 0.0305, 0.2397, 0.9968], ["In", 0.2388, 0.0115, 0.996], ["Al", 0.0028, 0.7387, 0.9827], ["In", 0.2217, 0.5451, 0.9915], ["Al", 0.525, 0.2467, 0.9979], ["In", 0.7329, 0.0203, 0.0208], ["Al", 0.5391, 0.7454, 0.9868], ["In", 0.7467, 0.5019, 0.0115], ["O", 0.2532, 0.0212, 0.6928], ["O", 0.6517, 0.7698, 0.8967], ["O", 0.8592, 0.7406, 0.9592], ["O", 0.1888, 0.2864, 0.8864], ["O", 0.7342, 0.9925, 0.8771], ["Ga", 0.6132, 0.8855, 0.6072], ["O", 0.669, 0.7366, 0.6156], ["O", 0.9455, 0.9409, 0.7293], ["O", 0.4058, 0.0509, 0.5358], ["O", 0.6751, 0.3135, 0.7036], ["O", 0.6061, 0.0842, 0.492], ["O", 0.4171, 0.4386, 0.5181], ["O", 0.0988, 0.4263, 0.7474], ["Hf", 0.3608, 0.7085, 0.7344], ["O", 0.1619, 0.0618, 0.8492], ["O", 0.5055, 0.835, 0.5669], ["Hf", 0.8583, 0.0268, 0.6014], ["O", 0.0658, 0.829, 0.8404], ["O", 0.8845, 0.6994, 0.6375], ["O", 0.0431, 0.0728, 0.6445], ["O", 0.5614, 0.6351, 0.495], ["O", 0.4337, 0.5458, 0.7433], ["Hf", 0.439, 0.0194, 0.6756], ["O", 0.5682, 0.4701, 0.8], ["Hf", 0.9336, 0.8071, 0.686], ["O", 0.636, 0.499, 0.9076], ["O", 0.5174, 0.0619, 0.7341], ["O", 0.0867, 0.5563, 0.6672], ["O", 0.2615, 0.2558, 0.5375], ["Hf", 0.6211, 0.0298, 0.9285], ["O", 0.7209, 0.5517, 0.7341], ["O", 0.2691, 0.0638, 0.9227], ["O", 0.6964, 0.0108, 0.5794], ["O", 0.8548, 0.5457, 0.5768], ["O", 0.7738, 0.0941, 0.7322], ["Hf", 0.189, 0.6803, 0.6409], ["Ga", 0.5342, 0.3882, 0.5658], ["O", 0.753, 0.7453, 0.5338], ["O", 0.8358, 0.8257, 0.7916], ["O", 0.0055, 0.2808, 0.9437], ["O", 0.4936, 0.3071, 0.753], ["O", 0.2123, 0.811, 0.7597], ["Hf", 0.3608, 0.1616, 0.5814], ["Hf", 0.7174, 0.8389, 0.8401], ["Hf", 0.7311, 0.6332, 0.6657], ["O", 0.4697, 0.6376, 0.8698], ["O", 0.864, 0.7803, 0.8772], ["Ga", 0.026, 0.9829, 0.8426], ["O", 0.489, 0.992, 0.8895], ["O", 0.0005, 0.1819, 0.7336], ["O", 0.3183, 0.8535, 0.8715], ["O", 0.3641, 0.4223, 0.6805], ["O", 0.174, 0.6275, 0.849], ["O", 0.6682, 0.1997, 0.9014], ["O", 0.6711, 0.3631, 0.6019], ["O", 0.0619, 0.6452, 0.5946], ["O", 0.2242, 0.2108, 0.6239], ["O", 0.3028, 0.3984, 0.8048], ["O", 0.4123, 0.1784, 0.8386], ["Hf", 0.7717, 0.3277, 0.6476], ["Hf", 0.1827, 0.9674, 0.6351], ["O", 0.8722, 0.5603, 0.8968], ["O", 0.1602, 0.851, 0.5227], ["Hf", 0.122, 0.1467, 0.9113], ["O", 0.6405, 0.4362, 0.5229], ["O", 0.1604, 0.5291, 0.5136], ["O", 0.9684, 0.6781, 0.73], ["O", 0.8338, 0.4853, 0.66], ["O", 0.8966, 0.0497, 0.816], ["Hf", 0.6299, 0.1841, 0.7456], ["Ga", 0.8273, 0.9735, 0.7698], ["O", 0.2735, 0.5735, 0.5954], ["Hf", 0.2287, 0.7743, 0.826], ["O", 0.1886, 0.023, 0.5723], ["O", 0.9344, 0.6008, 0.8081], ["O", 0.8985, 0.3372, 0.5969], ["O", 0.7937, 0.3949, 0.9545], ["O", 0.6712, 0.9632, 0.7912], ["O", 0.0576, 0.4746, 0.8797], ["O", 0.575, 0.5413, 0.6709], ["O", 0.5396, 0.8788, 0.9551], ["O", 0.231, 0.8094, 0.5996], ["Hf", 0.2671, 0.4266, 0.5517], ["O", 0.3896, 0.3787, 0.5992], ["Hf", 0.1657, 0.6861, 0.5436], ["Hf", 0.8929, 0.8995, 0.9244], ["Ga", 0.2673, 0.9497, 0.745], ["O", 0.2241, 0.5959, 0.7348], ["O", 0.5318, 0.7457, 0.7547], ["Ga", 0.0803, 0.298, 0.7146], ["O", 0.36, 0.6898, 0.7994], ["O", 0.5372, 0.8278, 0.8319], ["O", 0.0875, 0.6285, 0.9662], ["Hf", 0.5141, 0.9103, 0.7738], ["Hf", 0.7474, 0.6519, 0.9234], ["O", 0.4167, 0.4145, 0.8723], ["O", 0.5758, 0.9506, 0.6556], ["O", 0.6961, 0.6729, 0.8161], ["O", 0.5199, 0.3494, 0.9562], ["Hf", 0.8181, 0.6658, 0.7684], ["O", 0.664, 0.2127, 0.8065], ["Hf", 0.3329, 0.8911, 0.55], ["O", 0.8566, 0.9397, 0.6545], ["O", 0.3866, 0.8987, 0.4864], ["O", 0.9742, 0.119, 0.5669], ["O", 0.7686, 0.9738, 0.9577], ["Hf", 0.3365, 0.0403, 0.8616], ["O", 0.9297, 0.9262, 0.4871], ["O", 0.3272, 0.7195, 0.5273], ["Hf", 0.5267, 0.6361, 0.8091], ["O", 0.105, 0.8239, 0.6655], ["O", 0.238, 0.278, 0.7163], ["Hf", 0.9974, 0.6453, 0.861], ["Hf", 0.9242, 0.3934, 0.9074], ["Hf", 0.423, 0.5333, 0.635], ["O", 0.9149, 0.4313, 0.5043], ["O", 0.5286, 0.557, 0.5851], ["Hf", 0.2289, 0.4429, 0.8725], ["Ga", 0.0713, 0.5679, 0.7265], ["Hf", 0.8931, 0.7126, 0.5693], ["O", 0.1101, 0.3947, 0.5871], ["O", 0.4477, 0.686, 0.9457], ["Hf", 0.4581, 0.3291, 0.819], ["O", 0.6078, 0.1292, 0.9817], ["O", 0.4007, 0.8797, 0.719], ["Ga", 0.6369, 0.1341, 0.5459], ["Ga", 0.319, 0.2764, 0.6655], ["O", 0.8268, 0.1622, 0.6445], ["O", 0.5196, 0.2234, 0.5655], ["O", 0.0995, 0.0782, 0.4822], ["O", 0.3543, 0.9688, 0.796], ["Hf", 0.5802, 0.4564, 0.7311], ["O", 0.7587, 0.2252, 0.5291], ["O", 0.3565, 0.9931, 0.6165], ["Hf", 0.5899, 0.689, 0.5511], ["O", 0.9784, 0.039, 0.897], ["O", 0.1191, 0.132, 0.9778], ["O", 0.3485, 0.6693, 0.6676], ["Hf", 0.0563, 0.2361, 0.6073], ["O", 0.0171, 0.3249, 0.6612], ["Hf", 0.2873, 0.436, 0.743], ["Hf", 0.4751, 0.8063, 0.8972], ["Hf", 0.7987, 0.3926, 0.545], ["O", 0.2887, 0.4972, 0.9293], ["Hf", 0.0517, 0.9809, 0.5329], ["Hf", 0.7724, 0.1536, 0.85], ["Hf", 0.466, 0.5228, 0.9188], ["Ga", 0.6597, 0.3465, 0.9272], ["O", 0.8647, 0.2862, 0.8659], ["O", 0.6521, 0.6405, 0.9786], ["O", 0.9964, 0.6711, 0.5186], ["O", 0.4346, 0.1793, 0.6518], ["O", 0.7745, 0.7516, 0.7079], ["O", 0.0318, 0.8655, 0.9534], ["Hf", 0.9186, 0.0848, 0.6949], ["O", 0.9431, 0.8892, 0.575], ["Hf", 0.9825, 0.4903, 0.62]]}, "structure_after_r2scan": {"lattice_angstrom": [[11.771, 0.0, 0.0], [0.0, 11.771, 0.0], [0.0, 0.0, 31.459]], "sites_fractional": [["Al", 0.0011, 0.9982, 0.4469], ["In", 0.2049, 0.2194, 0.4689], ["Al", 0.0039, 0.532, 0.488], ["In", 0.3028, 0.7598, 0.4573], ["Al", 0.4603, 0.0228, 0.4817], ["In", 0.7188, 0.2048, 0.4614], ["Al", 0.5197, 0.4921, 0.4849], ["In", 0.7867, 0.7947, 0.467], ["As", 0.0975, 0.381, 0.4277], ["As", 0.3738, 0.1354, 0.4243], ["As", 0.1276, 0.8574, 0.4158], ["As", 0.4033, 0.6018, 0.4185], ["As", 0.6076, 0.3708, 0.4253], ["As", 0.8758, 0.1271, 0.4118], ["As", 0.6058, 0.8782, 0.4272], ["As", 0.8949, 0.6309, 0.4259], ["Al", 0.0027, 0.2585, 0.3738], ["In", 0.2533, 0.0016, 0.3737], ["Al", 0.9987, 0.7446, 0.3727], ["In", 0.2437, 0.4933, 0.377], ["Al", 0.4959, 0.2522, 0.3752], ["In", 0.7355, 0.9857, 0.3729], ["Al", 0.5058, 0.7471, 0.3759], ["In", 0.7518, 0.5019, 0.3788], ["As", 0.1142, 0.125, 0.3274], ["As", 0.3858, 0.375, 0.3274], ["As", 0.1142, 0.625, 0.3274], ["As", 0.3858, 0.875, 0.3274], ["As", 0.6142, 0.125, 0.3274], ["As", 0.8858, 0.375, 0.3274], ["As", 0.6142, 0.625, 0.3274], ["As", 0.8858, 0.875, 0.3274], ["Al", 0.0, 0.0, 0.2806], ["In", 0.25, 0.25, 0.2806], ["Al", 0.0, 0.5, 0.2806], ["In", 0.25, 0.75, 0.2806], ["Al", 0.5, 0.0, 0.2806], ["In", 0.75, 0.25, 0.2806], ["Al", 0.5, 0.5, 0.2806], ["In", 0.75, 0.75, 0.2806], ["As", 0.1142, 0.375, 0.2339], ["As", 0.3858, 0.125, 0.2339], ["As", 0.1142, 0.875, 0.2339], ["As", 0.3858, 0.625, 0.2339], ["As", 0.6142, 0.375, 0.2339], ["As", 0.8858, 0.125, 0.2339], ["As", 0.6142, 0.875, 0.2339], ["As", 0.8858, 0.625, 0.2339], ["Al", 0.0, 0.25, 0.1871], ["In", 0.25, 0.0, 0.1871], ["Al", 0.0, 0.75, 0.1871], ["In", 0.25, 0.5, 0.1871], ["Al", 0.5, 0.25, 0.1871], ["In", 0.75, 0.0, 0.1871], ["Al", 0.5, 0.75, 0.1871], ["In", 0.75, 0.5, 0.1871], ["As", 0.1142, 0.125, 0.1403], ["As", 0.3858, 0.375, 0.1403], ["As", 0.1142, 0.625, 0.1403], ["As", 0.3858, 0.875, 0.1403], ["As", 0.6142, 0.125, 0.1403], ["As", 0.8858, 0.375, 0.1403], ["As", 0.6142, 0.625, 0.1403], ["As", 0.8858, 0.875, 0.1403], ["Al", 0.0057, 0.9965, 0.0922], ["In", 0.2461, 0.2558, 0.0911], ["Al", 0.9998, 0.5, 0.0929], ["In", 0.2514, 0.7508, 0.0915], ["Al", 0.4921, 0.0034, 0.0932], ["In", 0.7518, 0.2522, 0.0961], ["Al", 0.4885, 0.5073, 0.0931], ["In", 0.7532, 0.7472, 0.0941], ["As", 0.1159, 0.3864, 0.0414], ["As", 0.3825, 0.1314, 0.0418], ["As", 0.1115, 0.8676, 0.0426], ["As", 0.3871, 0.6316, 0.0402], ["As", 0.6065, 0.3724, 0.0521], ["As", 0.8953, 0.1378, 0.0476], ["As", 0.6019, 0.8657, 0.0513], ["As", 0.8969, 0.6318, 0.0463], ["Al", 0.0241, 0.2408, 0.9969], ["In", 0.2323, 0.0145, 0.9962], ["Al", 0.9957, 0.7445, 0.9825], ["In", 0.213, 0.55, 0.9921], ["Al", 0.5168, 0.2507, 0.9983], ["In", 0.725, 0.0244, 0.021], ["Al", 0.5318, 0.7485, 0.9876], ["In", 0.7418, 0.506, 0.0127], ["O", 0.2439, 0.0193, 0.6931], ["O", 0.6446, 0.772, 0.8967], ["O", 0.8518, 0.7453, 0.9586], ["O", 0.1805, 0.2897, 0.8856], ["O", 0.7253, 0.9941, 0.8771], ["Ga", 0.6026, 0.8839, 0.6074], ["O", 0.6568, 0.7349, 0.6167], ["O", 0.9364, 0.9395, 0.729], ["O", 0.3967, 0.051, 0.5363], ["O", 0.6671, 0.3132, 0.7047], ["O", 0.5962, 0.0846, 0.492], ["O", 0.4064, 0.4382, 0.5181], ["O", 0.0891, 0.4261, 0.7469], ["Hf", 0.3526, 0.707, 0.735], ["O", 0.1541, 0.0638, 0.8491], ["O", 0.4945, 0.8343, 0.5672], ["Hf", 0.8461, 0.0267, 0.6013], ["O", 0.0599, 0.8315, 0.8409], ["O", 0.8739, 0.6974, 0.6377], ["O", 0.0334, 0.0721, 0.6447], ["O", 0.5518, 0.6348, 0.4958], ["O", 0.4226, 0.5432, 0.7423], ["Hf", 0.4299, 0.0199, 0.6759], ["O", 0.5577, 0.4726, 0.8005], ["Hf", 0.9228, 0.8063, 0.6859], ["O", 0.6278, 0.5013, 0.9077], ["O", 0.51, 0.0625, 0.7341], ["O", 0.0768, 0.5575, 0.6679], ["O", 0.2507, 0.2563, 0.5383], ["Hf", 0.6128, 0.0326, 0.9291], ["O", 0.7115, 0.5517, 0.7348], ["O", 0.2616, 0.0685, 0.9222], ["O", 0.6846, 0.0092, 0.5794], ["O", 0.8437, 0.5453, 0.5775], ["O", 0.7653, 0.0937, 0.7319], ["Hf", 0.1791, 0.6805, 0.6409], ["Ga", 0.524, 0.3886, 0.5662], ["O", 0.7429, 0.7429, 0.5343], ["O", 0.8285, 0.8253, 0.7912], ["O", 0.9992, 0.2837, 0.9438], ["O", 0.4877, 0.306, 0.7549], ["O", 0.2046, 0.8116, 0.7603], ["Hf", 0.3503, 0.1624, 0.5818], ["Hf", 0.7105, 0.8412, 0.8403], ["Hf", 0.7207, 0.6317, 0.6666], ["O", 0.4621, 0.6402, 0.8711], ["O", 0.8581, 0.785, 0.8766], ["Ga", 0.0188, 0.9848, 0.8429], ["O", 0.4818, 0.9937, 0.8893], ["O", 0.993, 0.178, 0.7336], ["O", 0.3111, 0.8554, 0.8715], ["O", 0.3512, 0.4213, 0.6804], ["O", 0.1666, 0.6288, 0.8496], ["O", 0.6633, 0.2037, 0.9014], ["O", 0.6598, 0.3638, 0.6027], ["O", 0.0518, 0.6452, 0.5949], ["O", 0.2133, 0.2114, 0.6245], ["O", 0.2928, 0.3998, 0.805], ["O", 0.4042, 0.1811, 0.8394], ["Hf", 0.7603, 0.3271, 0.6482], ["Hf", 0.1727, 0.9669, 0.6353], ["O", 0.8642, 0.564, 0.8974], ["O", 0.148, 0.851, 0.5237], ["Hf", 0.1138, 0.1508, 0.9113], ["O", 0.6301, 0.4363, 0.5232], ["O", 0.1514, 0.5288, 0.5132], ["O", 0.9576, 0.6772, 0.7299], ["O", 0.8226, 0.4842, 0.6605], ["O", 0.8895, 0.049, 0.8159], ["Hf", 0.6231, 0.1838, 0.747], ["Ga", 0.8197, 0.9734, 0.7698], ["O", 0.263, 0.5733, 0.5957], ["Hf", 0.2217, 0.775, 0.8267], ["O", 0.1783, 0.0226, 0.5728], ["O", 0.9281, 0.6024, 0.8089], ["O", 0.8876, 0.3377, 0.5978], ["O", 0.7861, 0.3989, 0.9544], ["O", 0.6636, 0.9607, 0.7902], ["O", 0.0498, 0.4788, 0.8813], ["O", 0.5643, 0.5396, 0.6716], ["O", 0.5328, 0.8807, 0.9551], ["O", 0.2223, 0.8086, 0.5999], ["Hf", 0.2568, 0.4273, 0.5519], ["O", 0.3799, 0.3789, 0.5995], ["Hf", 0.1552, 0.6862, 0.5436], ["Hf", 0.8837, 0.9037, 0.9244], ["Ga", 0.2608, 0.9491, 0.7452], ["O", 0.2143, 0.5968, 0.7365], ["O", 0.5235, 0.7442, 0.7554], ["Ga", 0.0716, 0.2956, 0.7154], ["O", 0.3525, 0.6895, 0.7999], ["O", 0.5299, 0.8295, 0.8321], ["O", 0.0817, 0.6359, 0.9647], ["Hf", 0.506, 0.9098, 0.7738], ["Hf", 0.7388, 0.6544, 0.9241], ["O", 0.4085, 0.4195, 0.8728], ["O", 0.5656, 0.9512, 0.6553], ["O", 0.6889, 0.6739, 0.817], ["O", 0.5118, 0.3527, 0.9561], ["Hf", 0.8096, 0.6654, 0.7694], ["O", 0.667, 0.2088, 0.8066], ["Hf", 0.323, 0.8911, 0.5503], ["O", 0.8471, 0.9383, 0.6541], ["O", 0.3747, 0.9002, 0.4866], ["O", 0.963, 0.1191, 0.5676], ["O", 0.7606, 0.9786, 0.9578], ["Hf", 0.329, 0.0421, 0.8624], ["O", 0.9212, 0.9264, 0.4867], ["O", 0.3161, 0.7196, 0.5269], ["Hf", 0.5196, 0.6383, 0.8111], ["O", 0.0931, 0.8231, 0.6649], ["O", 0.2292, 0.2758, 0.7174], ["Hf", 0.9898, 0.6477, 0.8621], ["Hf", 0.9165, 0.3968, 0.9081], ["Hf", 0.4123, 0.5325, 0.6359], ["O", 0.905, 0.4305, 0.505], ["O", 0.5175, 0.5564, 0.5856], ["Hf", 0.2202, 0.4469, 0.8734], ["Ga", 0.0625, 0.5692, 0.7274], ["Hf", 0.8835, 0.7117, 0.5693], ["O", 0.0985, 0.3955, 0.5874], ["O", 0.4402, 0.6887, 0.9465], ["Hf", 0.4463, 0.3326, 0.8201], ["O", 0.5989, 0.1333, 0.9814], ["O", 0.3933, 0.8784, 0.7189], ["Ga", 0.6257, 0.1333, 0.546], ["Ga", 0.3079, 0.275, 0.6661], ["O", 0.8176, 0.1621, 0.6447], ["O", 0.5092, 0.2234, 0.5657], ["O", 0.0902, 0.0784, 0.4829], ["O", 0.3468, 0.9706, 0.7958], ["Hf", 0.5716, 0.4558, 0.732], ["O", 0.7487, 0.2243, 0.5303], ["O", 0.3463, 0.9929, 0.6171], ["Hf", 0.5795, 0.6882, 0.5515], ["O", 0.968, 0.0441, 0.8963], ["O", 0.1129, 0.1344, 0.9772], ["O", 0.3373, 0.6678, 0.6681], ["Hf", 0.0448, 0.2368, 0.6078], ["O", 0.0073, 0.3242, 0.6621], ["Hf", 0.2758, 0.4357, 0.7433], ["Hf", 0.4673, 0.8091, 0.898], ["Hf", 0.7885, 0.3927, 0.5454], ["O", 0.2812, 0.4994, 0.9303], ["Hf", 0.0407, 0.9817, 0.5332], ["Hf", 0.7709, 0.1553, 0.8516], ["Hf", 0.4575, 0.5249, 0.9204], ["Ga", 0.6522, 0.3495, 0.9276], ["O", 0.8624, 0.2895, 0.8658], ["O", 0.6446, 0.6428, 0.9789], ["O", 0.9856, 0.6688, 0.5186], ["O", 0.4242, 0.1795, 0.6519], ["O", 0.7651, 0.7508, 0.7084], ["O", 0.022, 0.8737, 0.9539], ["Hf", 0.9092, 0.0833, 0.6949], ["O", 0.9306, 0.8891, 0.5746], ["Hf", 0.9718, 0.4911, 0.6208]]}, "definitions": "The barrier for holes is the channel's valence edge less the insulator's, and that for electrons is the insulator's conduction edge less the channel's. By our own rule, the glass's valence edge passes over one filled level for every 20 anions, which in oxides usually puts it 0.2 to 0.7 eV under the highest, and with nitrogen can put it further. Its conduction edge passes over up to as many empty levels that are spread over fewer than ten atoms.", "run_times": ["r²SCAN and HSE06 on the channel's crystal in our DFT code (8 atoms): 322 s on 16 vCPUs (Intel Xeon).", "melt, quench and vibrations of the glass with PET-MAD, 6 runs (116 atoms): 2,748 to 3,529 s each on 4 vCPUs (AMD EPYC).", "r²SCAN relaxation of the glass in our DFT code, 6 runs (116 atoms): 183 to 1,103 s each on 16 vCPUs (AMD EPYC).", "levels of the glass in our DFT code, once with HSE06 and twice with dielectric-dependent PBE0, 6 runs (116 atoms): 951 to 1,694 s each on 16 vCPUs (AMD EPYC).", "melt and quench of the insulator on the channel with PET-MAD, 10 runs (245 atoms): 1,240 to 1,692 s each on 16 vCPUs (AMD EPYC).", "r²SCAN relaxation of the stack in our DFT code, 10 runs (245 atoms): 242 to 1,433 s each on 16 vCPUs (AMD EPYC, Intel Xeon)."]}